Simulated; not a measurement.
{"formula": "K5H4Br", "space_group": "R-3m", "property": "effective masses", "method": {"name": "r²SCAN+rVV10 without spin–orbit coupling or phonons, as the bare bands' conductivity masses, averaged over each edge's carriers at 300 K", "program": "The DFT code and BoltzTraP2 26.3.1", "known_error": "We have no test on bands as narrow as its holes', whose masses depend strongly on the functional, and whose real carriers often hop as small polarons, while in our tests the electrons' masses of 12 semiconductors were 8% off HSE06's."}, "notes": ["A carrier's mass is the harmonic mean over directions.", "The distance to the next band is the least at one k-point, among the states within 0.1 eV of the edge.", "Coordinates of k are in the reciprocal axes of the conventional cell.", "The remaining notes are on the crystal's structure and ground state.", "The gap in r²SCAN+rVV10 is typically 20 to 30% too narrow, by our tests."], "values": {"electron_mass_mₑ": 0.66, "electron_masses_by_direction_mₑ": {"in the ab plane": 0.54, "along c": 1.2}, "electron_density_of_states_mass_mₑ": 1.5, "effective_density_of_conduction_states_at_300_K_per_cm3": 4.7e+19, "conduction_bottom_at": "zone-boundary point k = (0, 0.5, 1)", "distance_to_the_next_conduction_band_eV": 0.36, "hole_mass_mₑ": 9.1, "hole_masses_by_direction_mₑ": {"in the ab plane": 13, "along c": 5.5}, "hole_density_of_states_mass_mₑ": 9.7, "effective_density_of_valence_states_at_300_K_per_cm3": 7.5e+20, "valence_top_at": "Γ", "distance_to_the_next_valence_band_eV": 0.0}, "structure": {"cell": {"a": 4.125, "c": 50.647}, "sites": [["K", "3a", 0, 0, 0], ["K", "6c", 0, 0, 0.2083], ["K", "6c", 0, 0, 0.3957], ["H", "6c", 0, 0, 0.0937], ["H", "6c", 0, 0, 0.3021], ["Br", "3b", 0, 0, 0.5]], "relaxed_in": "r²SCAN+rVV10", "starting_structure": "a calculated one from the Alexandria database"}, "ground_state": {"method": "r²SCAN+rVV10", "program": "dft", "energy_above_hull_meV_per_atom": 19, "magnetic_order": "none"}, "run_times": {"this_property": ["r²SCAN+rVV10 single point with band energies (10 atoms, 49 k-points, bands at 28 k-points): 9 s on 4 vCPUs (Intel Xeon).", "r²SCAN+rVV10 single point with band energies, 5 runs (10 atoms, 49 k-points): from 5 s (bands at 251 k-points) to 24 s (bands at 137 k-points) on 16 vCPUs, summing to 54 s.", "BoltzTraP2, band interpolation and Boltzmann transport (10 atoms, 6 bands, 572 irreducible k-points): 12 s on 4 vCPUs (AMD EPYC).", "Together these used 16 vCPU-minutes."]}}